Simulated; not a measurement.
{"formula": "AgMg3(CO3)4", "space_group": "C2", "property": "lattice thermal conductivity", "of": {"temperature_K": 600}, "method": {"name": "the phonons' Boltzmann equation with three-phonon, four-phonon and isotope scattering but none by spins, and wave-like tunnelling between branches, on forces from r²SCAN", "program": "The DFT code, phono3py 4.13 and FourPhonon 1.3, with our own scripts for the force constants", "known_error": "In our test of r²SCAN near 300 K on 7 crystals with such strongly damped phonons, it was typically a factor of 1.4 from the measured value, and mostly too low. None of those was a metal or a magnet, or held hydrogen."}, "notes": ["The crystal is taken as perfectly ordered, and any mixing of its elements on one kind of site, as in a solid solution, would usually lower the conductivity, and greatly if their masses differ widely.", "The conductivity is a mean over directions, for the perfect lattice as it is at 0 K, whether or not that survives to this temperature.", "The forces are those of the antiferromagnetic state that was calculated, at 0 K. Heat that the spins carry is left out, and so is their scattering of phonons. That scattering would lower the lattice's part, above all where the spins are disordered. In our test at 300 K, MnF₂, MnO and MnTe, and NiO and Fe₂O₃ with a U, came out at 0.7 to 1.4 times their measured conductivities, but Cr₂O₃ at 3.4 times.", "The strongest bonds set the cubic forces' share, which says little of a loosely held atom.", "The carriers' medians are weighted by the heat that each mode carries, and that of the free path needn't be the product of the other two. These medians follow whichever modes still carry the heat, so more scattering can raise them.", "Branches are counted from the lowest at each wavevector.", "The phonons' mesh has 350 wavevectors, and a listed mode's share of the heat is that of all its equivalent wavevectors together. The modes nearest Γ also stand for the longer waves that the mesh misses, so their shares, and those of the lowest frequencies, depend on the mesh. The four-phonon rates are sampled at random, so the lifetime and share of a mode that is scattered mostly that way can be far off.", "Tunnelling between branches is in the conductivity, and is left out of the shares of the heat and of the medians.", "An element's sites are numbered in the order in which the structure lists them.", "The heat capacity and the diffusivity too are the vibrations' alone.", "Wavevectors q are in the reciprocal axes of the conventional cell. After ≡ comes the shortest equivalent one.", "The remaining notes are on the crystal's structure and ground state.", "r²SCAN can choose the wrong magnetic order, or give one to a crystal that really has none."], "caution": "Some of these results are doubtful; see the notes after them.", "structure": {"cell": {"a": 7.504, "b": 9.54, "c": 6.069, "beta": 111.6}, "sites": [["Ag", "2a", 0, 0, 0], ["Mg", "2a", 0, 0.4223, 0], ["Mg", "4c", 0.227, 0.7393, 0.5423], ["C", "2b", 0, 0.0073, 0.5], ["C", "2b", 0, 0.4666, 0.5], ["C", "4c", 0.229, 0.697, 0.0447], ["O", "2b", 0, 0.6012, 0.5], ["O", "2b", 0, 0.8742, 0.5], ["O", "4c", 0.0676, 0.3993, 0.3648], ["O", "4c", 0.0816, 0.0755, 0.3805], ["O", "4c", 0.1783, 0.7609, 0.194], ["O", "4c", 0.2044, 0.2629, 0.0923], ["O", "4c", 0.2171, 0.561, 0.0286]], "relaxed_in": "r²SCAN", "starting_structure": "a calculated one from the Alexandria database"}, "values": {"conductivity_W_per_m_K": 2.1, "conductivity_by_axis_W_per_m_K": {"a": 2.2, "b": 1.9, "c": 2.5}, "principal_conductivities_W_per_m_K": [1.8, 1.9, 2.6], "isotopically_pure_conductivity_W_per_m_K": 2.1, "conductivity_in_100_nm_grains_W_per_m_K": 1.9, "conductivity_by_axis_within_one_100_nm_grain_W_per_m_K": {"a": 1.9, "b": 1.8, "c": 2.2}, "frequency_below_which_heat_is_carried_in_100_nm_grains_cm-1": {"50%": 76, "90%": 256}, "percent_of_heat_by_the_lowest_three_branches_in_100_nm_grains": 56, "lattice_thermal_diffusivity_mm2_per_s": 0.62, "isochoric_heat_capacity_MJ_per_m3_K": 3.38, "heat_carriers": {"median_free_path_nm": 7.2, "median_speed_km_per_s": 3.1, "median_lifetime_ps": 2.5, "percent_of_heat_capacity_that_carries_half_the_heat": 0.53}, "frequency_below_which_heat_is_carried_cm-1": {"50%": 67, "90%": 242}, "percent_of_heat_by_frequency_cm-1": {"0 to 50": 33, "50 to 100": 29, "100 to 150": 15, "150 to 200": 7, "200 to 250": 6, "250 to 300": 4, "300 to 350": 2, "over 350": 3}, "percent_of_heat_by_branch": {"1": 28, "2": 21, "3": 13, "4": 6, "5": 6, "6": 4, "7 to 60": 22}, "modes_that_carry_the_most_heat": [{"branch": 1, "at": "q = (0, 0, 1/7)", "equivalent_wavevectors": 2, "frequency_cm-1": 27, "speed_km_per_s": 3.5, "lifetime_ps": 26, "percent_of_heat": 5.0}, {"branch": 2, "at": "q = (0, 0, 1/7)", "equivalent_wavevectors": 2, "frequency_cm-1": 33, "speed_km_per_s": 3.7, "lifetime_ps": 19, "percent_of_heat": 4.2}, {"branch": 1, "at": "q = (1/5, 0, 0)", "equivalent_wavevectors": 2, "frequency_cm-1": 34, "speed_km_per_s": 3.8, "lifetime_ps": 14, "percent_of_heat": 3.7}, {"branch": 1, "at": "q = (1/5, 1/5, 0)", "equivalent_wavevectors": 4, "frequency_cm-1": 39, "speed_km_per_s": 3.3, "lifetime_ps": 12, "percent_of_heat": 3.6}, {"branch": 2, "at": "q = (1/5, 1/5, 0)", "equivalent_wavevectors": 4, "frequency_cm-1": 44, "speed_km_per_s": 3.4, "lifetime_ps": 10, "percent_of_heat": 3.4}, {"branch": 3, "at": "q = (0, 0, 1/7)", "equivalent_wavevectors": 2, "frequency_cm-1": 60, "speed_km_per_s": 6.6, "lifetime_ps": 3.4, "percent_of_heat": 2.4}, {"branch": 3, "at": "q = (1/5, 0, 0)", "equivalent_wavevectors": 2, "frequency_cm-1": 56, "speed_km_per_s": 5.3, "lifetime_ps": 4.4, "percent_of_heat": 2.2}, {"branch": 1, "at": "q = (0, 1/5, 1/7)", "equivalent_wavevectors": 4, "frequency_cm-1": 42, "speed_km_per_s": 3.7, "lifetime_ps": 5.7, "percent_of_heat": 2.0}], "heat_capacity_weighted_anharmonic_linewidth_percent_of_frequency": 4.7, "cubic_forces_at_classical_thermal_displacements_percent_of_harmonic": 19, "four_phonon_percent_of_heat_carrying_phonons_scattering": 22, "tunnelling_percent_of_conductivity": 36}, "ground_state": {"method": "r²SCAN", "program": "dft", "energy_above_hull_meV_per_atom": 22, "magnetic_order": "antiferromagnetic", "kind_of_order_is_decided_in_this_method": false}, "notes_on_the_results": {"notes": ["The force constants were fitted to the forces in 70 randomly displaced supercells, without the long-range forces of Born charges, which couldn't be calculated.", "The direction of the lowest principal value lies 20° from the normal to b and c.", "The conductivity would be 21% higher without four-phonon scattering, and unchanged in the relaxation-time approximation.", "Our own correction for the longest sound waves, which phono3py's mesh samples poorly, gives 11% of the conductivity.", "The grains' walls are taken to scatter every phonon. The conductivity in grains includes 0.76 W/(m K) of tunnelling, which was calculated again with the walls' scattering added to the modes' widths. The values by axis within one grain include tunnelling.", "Tunnelling isn't calculated again for the mean values without four-phonon scattering and with one isotope of each element, but is held at 0.76 W/(m K).", "By the fitted force constants, the lowest optical mode at Γ is 93 cm⁻¹, with 54% of its kinetic energy on Ag and 31% on O; and the lowest mode of the waves that double the cell, at the zone-boundary point q = (1, 0, 0) ≡ (0, 1, 0), is 68 cm⁻¹, with 60% of its kinetic energy on Ag and 31% on O (12% on O7). A mode can be low because its atoms are heavy, so these shares needn't show which atom is held most loosely.", "At 600 K its phonons are strongly damped. Heat then also shifts their frequencies, which is left out, and can change the value by a third or more.", "A separate calculation of its harmonic spectrum, by frozen waves, found no imaginary mode at its own wavevectors.", "The remaining notes are on the crystal's structure and ground state.", "The crystal's relaxation began in space group R32 with 20 atoms in the primitive cell, and didn't keep that symmetry.", "The magnetic order is undecided, since the states that were compared may fill their orbitals differently.", "Against the structure on which the magnetic orders were first compared, the lowest one's relaxation shifts atoms by up to 0.26 Å.", "Without a U, the gap in r²SCAN of a compound with moments on an open d shell can be several times too narrow."]}, "run_times": {"this_property": ["Drawing of randomly displaced supercells: 6 s on 4 vCPUs (AMD EPYC).", "r²SCAN single point, 74 runs (spin-polarised): from 27 s (120 atoms, 6 k-points) to 2.5 min (200 atoms, 2×2×2 k-mesh) on 16 vCPUs (AMD EPYC), summing to 91 min.", "PBEsol+U single point, 2 runs (40 atoms, 24 k-points, spin-polarised): 16 to 18 s each on 16 vCPUs (AMD EPYC).", "PBEsol+U search for the lowest filling of the orbitals (40 atoms, 9 k-points, spin-polarised, light settings): 43 s on 4 vCPUs (AMD EPYC).", "PBEsol+U relaxation, 4 runs (40 atoms, spin-polarised): from 88 s (108 k-points, 3 steps) to 3.8 min (60 k-points, 16 steps) on 16 vCPUs (AMD EPYC), summing to 12 min.", "PBEsol+U single point with band energies (40 atoms, 224 k-points, bands at 348 k-points, spin-polarised): 4.9 min on 16 vCPUs (AMD EPYC).", "phono3py and FourPhonon, phonon Boltzmann transport with three-phonon scattering and randomly sampled four-phonon processes, after a fit of force constants to given forces (20 atoms, 350 three-phonon q-points): 12 min on 16 vCPUs (Intel Xeon).", "Together these used 32 vCPU-hours."]}}